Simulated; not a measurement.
{"formula": "TiMn2Co", "space_group": "F-43m", "property": "relaxed structure and formation energy", "method": {"name": "r²SCAN", "program": "dft", "known_error": "On magnetic metals in our tests, it missed measured formation enthalpies by 0.08 eV per atom and volumes by 2% on average. Its competing phases and elements may have used any of our builds. Put on one zero, their energies agreed within 0.13 meV per atom in nine of ten, but about one magnetic run in fifty ended in another state."}, "notes": ["A learned potential took the relaxation's first steps, and DFT finished it. No distortion of lower symmetry was looked for, except any that an order of spins or orbitals brings, so the crystal may be unstable against one.", "The hull is built from a list of measured and predicted phases of these elements, in the same method. Most of those were relaxed by a learned potential and then loosely by DFT, which in a few left the potential's cell as it was.", "In our tests the cohesive energies of 22 transition metals missed by 0.4 eV per atom on average, and a compound carries its elements' errors in proportion.", "The states at the Fermi level are averaged over about 0.1 eV.", "A label such as Mn1 counts that element's sites, in the structure's order.", "The formation energy is relative to ω-Ti (lower in r²SCAN than its usual form), antiferromagnetic δ-Mn (lower in r²SCAN than its usual form) and ferromagnetic fcc Co (lower in r²SCAN than its usual form).", "Our list of phases has no other structure of this formula, so none was compared.", "r²SCAN puts the magnetic metals Cr, Fe and Co too low in energy beside many of their compounds, so one that has been made can seem unstable, most of all where that element is among its competing phases. In our tests, the formation energies of CoSb, Co₂P, Zr₂Co, HfCo₂, FeGe, FeSi and Cr₃Si lay about 0.1 to 0.2 eV per atom above measured ones, but those of Pt's alloys with Cr or Fe (CrPt₃, FePt, FePt₃ and Fe₃Pt) lay about as far below.", "r²SCAN can give a metal moments that are too large, or that the real one lacks, and can choose the wrong order.", "r²SCAN's large moments on Mn made several metals' volumes over 5% too large in our tests."], "structure": {"cell": {"a": 5.989}, "sites": [["Ti", "4a", 0, 0, 0], ["Mn", "4b", 0.5, 0.5, 0.5], ["Mn", "4c", 0.25, 0.25, 0.25], ["Co", "4d", 0.75, 0.75, 0.75]], "relaxed_in": "r²SCAN", "before_relaxation": {"source": "a calculated one from the Open Quantum Materials Database", "space_group": "F-43m", "cell": {"a": 5.776}, "sites": [["Ti", "4a", 0, 0, 0], ["Mn", "4b", 0.5, 0.5, 0.5], ["Mn", "4c", 0.25, 0.25, 0.25], ["Co", "4d", 0.75, 0.75, 0.75]]}}, "values": {"formation_energy_eV_per_atom": -0.13, "energy_above_hull_meV_per_atom": 105, "cohesive_energy_eV_per_atom": 4.1, "band_gap_eV": 0.0, "states_at_fermi_level_per_eV_per_atom": 0.45, "unenhanced_sommerfeld_coefficient_mJ_per_K2_per_mol_of_atoms": 1.05, "density_g_per_cm3": 6.7, "volume_Å3_per_atom": 13.42, "magnetic_order": "ferrimagnetic", "kind_of_order_is_decided_in_this_method": true, "net_moment_μB_per_formula_unit": 1.0, "dimensions_of_bonding": 3, "is_polar": false, "nearest_neighbours_Å": {"Mn–Mn": 2.59, "Ti–Co": 2.59, "Ti–Mn": 2.59}, "neighbours": {"Ti": "10 Mn (4 at 2.59 and 6 at 2.99 Å) and 4 Co at 2.59 Å", "Mn1": "4 Mn at 2.59 Å, 4 Co at 2.59 Å and 6 Ti at 2.99 Å", "Mn2": "4 Ti at 2.59 Å, 4 Mn at 2.59 Å and 6 Co at 2.99 Å", "Co": "4 Ti at 2.59 Å and 10 Mn (4 at 2.59 and 6 at 2.99 Å)"}, "lowest_mixture_of_other_formulas": [{"formula": "TiMn2", "space_group": "Cmcm", "share_of_atoms": 0.417, "formation_energy_eV_per_atom": -0.107, "structure_is_from": "the Materials Project"}, {"formula": "Ti2MnCo3", "space_group": "P-3m1", "share_of_atoms": 0.333, "formation_energy_eV_per_atom": -0.4, "structure_is_by_analogy": true}, {"formula": "Mn2Co", "space_group": "I4/mmm", "share_of_atoms": 0.25, "formation_energy_eV_per_atom": -0.227, "structure_is_from": "our own calculations"}], "energy_above_that_mixture_meV_per_atom": 105}, "run_times": {"relaxation_and_ground_state": ["The learned potential PET-OMat, first guess at the structure, which DFT may not use (4 atoms): 10 s on 4 vCPUs (AMD EPYC).", "r²SCAN single point, 2 runs (4 atoms, spin-polarised): 8 s (6×6×6 k-mesh) and 15 s (9×9×9 k-mesh, light settings) on 4 vCPUs.", "r²SCAN relaxation, 2 runs (4 atoms, 9×9×9 k-mesh, spin-polarised): 15 s (7 steps) and 16 s (5 steps) on 4 vCPUs (Intel Xeon).", "r²SCAN relaxation, 5 runs (spin-polarised): from 10 s (8 atoms, 336 k-points, 3 steps) to 19 s (8 atoms, 360 k-points, 11 steps) on 16 vCPUs, summing to 70 s.", "r²SCAN single point, 11 runs (spin-polarised, light settings): from 6 s (4 atoms, 9×9×9 k-mesh) to 44 s (8 atoms, 512 k-points) on 4 vCPUs, summing to 3.4 min.", "r²SCAN single point with band energies, 3 runs (4 atoms, 16×16×16 k-mesh, spin-polarised): from 18 s (bands at 17 k-points) to 41 s (bands at 18 k-points) on 4 vCPUs, summing to 86 s.", "Together these used 42 vCPU-minutes."]}}